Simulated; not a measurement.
{"formula": "Th5Np3S8", "space_group": "R-3m", "property": "magnetic ground state among collinear orders", "method": {"name": "r²SCAN", "program": "dft", "known_error": "On compounds of Ce, Yb and the actinides in our tests, it told rightly whether a magnet has a net moment or is an antiferromagnet in 29 of 41, and gave moments to 30 of 43 that have no magnetic order."}, "notes": ["The moments are spins alone, and a site's is that within a sphere whose radius is about 0.4 of its atom's shortest bond.", "A label such as Th3 counts that element's sites, in the structure's order.", "The values with spin–orbit coupling rest on a further run, with no atom moved and the spins started along c. All the others leave it out.", "The polarisation is averaged over about 0.1 eV.", "A partly filled 5f shell has several states in r²SCAN, and a calculation can end in one that is up to 0.1 eV per atom above the lowest, with another gap and another ranking of the magnetic orders. In our tests, r²SCAN's volumes for metals with moments on uranium, plutonium or americium ran from 6% too small to 15% too large.", "The moments on neptunium are the spins alone, without the orbital moment, which opposes the spin and is usually as large or larger. The real moments on neptunium, and their order, may be quite different, and in many such metals they vanish.", "The fillings of the 5f orbitals in these states weren't compared, so some of the difference between them may not be a coupling of the spins.", "DFT can miss strong correlation in the 5f bands of neptunium, so the real states at the Fermi level may be quite different.", "r²SCAN can give a metal moments that are too large, or that the real one lacks, and can choose the wrong order."], "caution": "Some of these results are doubtful; see the notes after them.", "structure": {"cell": {"a": 8.03, "c": 19.742}, "sites": [["Th", "3a", 0, 0, 0], ["Th", "3b", 0, 0, 0.5], ["Th", "9d", 0.5, 0, 0.5], ["Np", "9e", 0.5, 0, 0], ["S", "6c", 0, 0, 0.2525], ["S", "18h", 0.1648, 0.8352, 0.5848]], "relaxed_in": "r²SCAN", "starting_structure": "a calculated one from the Alexandria database"}, "values": {"magnetic_order": "ferromagnetic", "kind_of_order_is_decided_in_this_method": true, "net_moment_μB_per_formula_unit": 11.74, "magnetisation_T": 0.37, "site_moments_μB": {"Th3": -0.05, "Np": 3.6}, "spin_polarisation_at_fermi_level_percent": 14, "with_spin_orbit": {"sizes_of_spin_moments_μB": {"Np": 3.46}, "net_spin_moment_μB_per_formula_unit": 12.04}, "without_it_on_the_same_k_points": {"sizes_of_spin_moments_μB": {"Np": 3.65}, "net_spin_moment_μB_per_formula_unit": 12.59}, "list_of_orders": [{"order": "parallel spins", "energy_meV_per_magnetic_atom": 0}, {"order": "spins opposed in none of the Np–Np pairs at 4.01 Å, none at 6.95 Å and half at 6.98 Å", "energy_meV_per_magnetic_atom": 15.0}, {"order": "spins opposed in 2/3 of the Np–Np pairs at 4.01 Å, 1/3 at 6.95 Å and 2/3 at 6.98 Å", "energy_meV_per_magnetic_atom": 25}, {"order": "spins opposed in 2/3 of the Np–Np pairs at 4.01 Å, 2/3 at 6.95 Å and 2/3 at 6.98 Å", "energy_meV_per_magnetic_atom": 36}]}, "ground_state": {"method": "r²SCAN", "program": "dft", "energy_above_hull_meV_per_atom": 4}, "notes_on_the_results": {"notes": ["By their coarse meshes of k-points, the list's energies can be several meV off.", "This is the lowest state found from seven collinear starts. The list's distances and energies, per Np, are from rougher runs with fewer k-points, on the structure relaxed from parallel spins. With the two compared states relaxed and with the full k-points, the best other state of short period lies 30 meV per Np higher. An order that turns over less often, as with two layers up and two down, lies closer to parallel spins, at +14.5 meV per Np with the full k-points, but isn't counted as the best other state. The list leaves out further states, from +37 up."]}}